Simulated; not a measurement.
{"formula": "CaZn3V4O12", "space_group": "P-1", "property": "orbital make-up of the electronic states", "method": {"name": "r²SCAN+U (U = 1 eV on V), with Löwdin's projections of the states", "program": "our DFT code", "known_error": "In our tests on eleven compounds of Cr to Ni, VASP's U, which acts on other orbitals than our DFT code's, gave the d states 1 to 9 points more of the valence edge, in one made the lowest empty state another band's, and moved the d states' centre up by up to 0.4 eV and the anion's p down by up to 0.6 in the five where those were compared, while another choice of orbitals often changes a share by 10 to 60% of itself."}, "notes": ["Our DFT code projects the states on free atoms' orbitals, made orthogonal by Löwdin's method, and our own script averages over energy, so counts and shares are approximate.", "A shell's centre is the mean energy of the middle 80% of its filled states, over all its element's atoms, and its marks are the means around their 10% and 90% points. Its count includes its share of the bonds, so a formally empty shell has one too.", "What a shell has below the lowest energy that is counted, as in the 2s bands of N, O and F, is left out, so its count can be short.", "In our tests against measurement (in arXiv:1505.05245 and arXiv:2007.11150), r²SCAN put the d states of Zn and Cd 1.6 to 3.2 eV too high.", "Energies are from the valence-band top, and states are counted down to −12 eV, or −17 for Zn 3d. A shell may have gaps between its marks, so its centre is a mean and needn't be a level. Weight in a distant band can pull a mark far out, and the centre too.", "The U lowers the filled states of the shell that it acts on and raises the empty ones, so these figures depend on its size.", "The shares of the highest filled and the lowest empty state are means over any states that are degenerate with them. Those within 0.3 eV can differ, since a flatter band nearby can outweigh that state.", "The rest of the states lies in shells that aren't named, such as most elements' outer s, or in no orbital, as between the atoms. Most metals' empty p shells aren't projected on, so their neighbours' counts and shares take in part of that weight.", "The empty d shell of Ca is projected on for the shares, and not for the counts.", "The d shell of Ca is wide enough to take in part of the neighbours' states, so its weight in the filled states can be too high.", "The remaining notes are on the crystal's structure and ground state.", "The crystal's structure is within 0.1 Å of space group R-3.", "r²SCAN+U can choose the wrong magnetic order, or give one to a crystal that really has none.", "A U can give moments to a compound with one d electron that really has none, as it does the metal SrVO₃, and VO₂, whose ions really pair.", "With a U, an order of the d orbitals can distort a crystal far more than it really does."], "caution": "The crystal's structure or ground state is in some doubt; see the notes after the results.", "structure": {"cell": {"a": 6.355, "b": 6.359, "c": 6.374, "alpha": 109.54, "beta": 109.45, "gamma": 109.22}, "sites": [["Ca", "1a", 0, 0, 0], ["Zn", "1e", 0.5, 0.5, 0], ["Zn", "1f", 0.5, 0, 0.5], ["Zn", "1g", 0, 0.5, 0.5], ["V", "1b", 0, 0, 0.5], ["V", "1c", 0, 0.5, 0], ["V", "1d", 0.5, 0, 0], ["V", "1h", 0.5, 0.5, 0.5], ["O", "2i", 0.1063, 0.2888, 0.7994], ["O", "2i", 0.185, 0.4822, 0.3021], ["O", "2i", 0.1995, 0.8907, 0.7101], ["O", "2i", 0.2887, 0.7977, 0.1042], ["O", "2i", 0.3033, 0.181, 0.4834], ["O", "2i", 0.4808, 0.3034, 0.1828]], "relaxed_in": "r²SCAN+U (U = 1 eV on V)", "starting_structure": "a calculated one from the Open Quantum Materials Database"}, "values": {"filled_shells": {"Zn 3d": {"electrons_per_atom": 9.9, "centre_eV": -6.09, "lower_mark_eV": -6.9, "upper_mark_eV": -4.1}, "V 3d": {"electrons_per_atom": 2.9, "centre_eV": -3.84, "lower_mark_eV": -6.7, "upper_mark_eV": -0.4}, "O 2p": {"electrons_per_atom": 5.1, "centre_eV": -4.15, "lower_mark_eV": -6.7, "upper_mark_eV": -2.0}}, "shares_within_0.3_eV_of_the_valence_band_top_percent": {"V 3d": 61, "O 2p": 32, "Zn 3d": 2, "Ca 3d": 1, "the rest": 4}, "shares_within_0.3_eV_of_the_conduction_band_bottom_percent": {"V 3d": 76, "O 2p": 21, "the rest": 3}, "shares_of_the_highest_filled_state_percent": {"V 3d": 60, "O 2p": 31, "Zn 3d": 2, "Ca 3d": 1, "the rest": 6}, "shares_of_the_lowest_empty_state_percent": {"V 3d": 85, "O 2p": 12, "the rest": 3}, "other_spins_edge_below_the_valence_band_top_eV": 1.22, "other_spins_edge_above_the_conduction_band_bottom_eV": 0.41, "top_and_bottom_have_opposite_spins": false}, "ground_state": {"method": "r²SCAN+U", "program": "our DFT code", "energy_above_hull_meV_per_atom": 67, "magnetic_order": "ferromagnetic"}, "notes_on_the_results": {"notes": ["The remaining notes are on the crystal's structure and ground state.", "The crystal's relaxation began in space group Im-3 with 20 atoms in the primitive cell, and didn't keep that symmetry.", "The electrons with a U may settle in several states, and this is the lowest that a search found in this cell."]}, "run_times": {"this_property": ["Our DFT code, r²SCAN+U single point with density of states, 2 runs (20 atoms, 6×6×6 k-mesh, 11×11×11 k-mesh for the density of states, spin-polarised): 3.6 to 3.7 min each on 16 vCPUs (AMD EPYC).", "Of these, the runs added for the analysis of the shells (methods run: r²SCAN+U) used 59 vCPU-minutes.", "Of these, the runs added for the analysis of the band edges (methods run: r²SCAN+U) used 58 vCPU-minutes.", "A calculation may also rest on runs that weren't added for it."]}}